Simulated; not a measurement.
{"formula": "RbAgScCl5", "space_group": "C2/c", "property": "refractive index and optical absorption", "method": {"name": "r²SCAN+rVV10 by independent particles, moved to HSE06's gap, without excitons, local fields, phonons or spin–orbit coupling", "program": "dft", "known_error": "In our tests on 54 crystals with direct gaps over 1.2 eV, it missed the refractive index measured below the gap by 3% on average, while Abbe numbers were about a quarter too high, and absorption near the edge was often only half the measured."}, "notes": ["The onsets rest on HSE06's gap, which is too narrow in such halides, and leave out excitons, which lower a real edge and so take back part of that error. In our tests on five, that gap lay from 1.5 eV under the measured edge of absorption to 0.3 above it.", "The remaining notes are on the crystal's structure and ground state.", "r²SCAN+rVV10 puts Cu's and Ag's filled d levels too high, so such a compound's gap is typically 1 to 2 eV too narrow, and can close."], "values": {"refractive_index_at_long_wavelengths": 1.78, "electronic_permittivity": 3.17, "refractive_index_at_589_nm": 1.82, "refractive_index_at_589_nm_by_polarisation": {"at 36° from a": 1.79, "at 51° from c": 1.83, "along b": 1.84}, "birefringence_at_long_wavelengths": 0.05, "birefringence_at_589_nm": 0.058, "abbe_number": 27, "onset_of_direct_absorption_at_1_per_μm_eV": 4.33, "onset_above_band_gap_eV": 0.2, "onset_of_direct_absorption_at_10_per_μm_eV": 4.7, "direct_absorption_at_589_nm_per_μm": 0, "efficiency_of_an_ideal_solar_cell_0.5_μm_thick_by_direct_absorption_percent": 0.0}, "structure": {"cell": {"a": 8.108, "b": 11.925, "c": 9.434, "beta": 105.73}, "sites": [["Rb", "4e", 0, 0.3477, 0.25], ["Ag", "4e", 0, 0.6675, 0.25], ["Sc", "4a", 0, 0, 0], ["Cl", "4e", 0, 0.071, 0.25], ["Cl", "8f", 0.1003, 0.1892, 0.5867], ["Cl", "8f", 0.1965, 0.4406, 0.9646]], "relaxed_in": "r²SCAN+rVV10", "starting_structure": "a calculated one from the Alexandria database"}, "ground_state": {"method": "r²SCAN+rVV10", "program": "dft", "energy_above_hull_meV_per_atom": 44, "magnetic_order": "none"}, "notes_on_the_results": {"notes": ["Every transition is moved up by 1.19 eV, which makes the least direct gap 4.13 eV, as in HSE06. That is also its band gap.", "The transition across r²SCAN+rVV10's least direct gap, at Γ, is weak: its Kane energy 2|p|²/m is 0.12 eV, as a mean over polarisations. The first transition at that point whose mean Kane energy is 1 eV or more lies 2.03 eV higher.", "Some polarisation reaches 1 per μm at 4.18 eV, and at 4.45 eV all of them do, a spread of 0.26 eV. The first polarisation lies along a and the last at 7° from c, 81° apart.", "Up to 11 eV, the mean ε₂, smoothed by 0.1 eV, has peaks of 1.9 at 5.0 eV, 2.8 at 6.3 eV and 2.8 at 9.4 eV."]}, "run_times": {"this_property": ["HSE06 single point with band energies (16 atoms, 24 k-points, bands at 2 k-points): 19 s on 16 vCPUs (Intel Xeon).", "r²SCAN+rVV10 single point with independent-particle optics (16 atoms, 45 k-points, 163 bands, k·p interpolation between the k-points): 1.7 min on 4 vCPUs (Intel Xeon).", "r²SCAN+rVV10 single point with independent-particle optics (16 atoms, 45 k-points, 1 k-point for the optics, 44 empty bands): 81 s on 4 vCPUs (Intel Xeon).", "Together these used 17 vCPU-minutes."]}}